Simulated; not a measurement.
{"formula": "NiTiO3", "space_group": "R3c", "property": "spontaneous polarisation and its reversal", "method": {"name": "r²SCAN+U (U = 2.4 eV on Ni and 1.4 eV on Ti), by the Berry phase along a path from a relaxed non-polar structure, at 0 K", "program": "The DFT code, with our own scripts for that structure, the path, the branch and the barrier", "known_error": "In our tests on 22 ferroelectric phases, the polarisation at 0 K was typically 28% from the one measured at finite temperature and usually too high, by half or more in all five with barriers under 5 meV per atom. At worst it was 6.6 times the measured one in SrBi₂Ta₂O₉ and 3.5 times in Sn₂P₂S₆, or 1.9 and 2.3 times other published values, which we took up only after seeing those misses. No measurement tests the barrier or the field."}, "notes": ["The polarisation is the change from the reference, a non-polar structure halfway to the reversed crystal, on the one branch that the Berry phase follows over 7 points of a path from there to the crystal, which are interpolated and not relaxed. It is the charge that this route carries, and one that moves other atoms, or turns whole molecules, can give another size or the opposite sign.", "The reference was relaxed with its symmetry held, and is given with its own axes, origin and order of sites.", "The shifts of the crystal's sites run from the reference to the crystal, and are measured from the mean of the O atoms.", "The reference is the top of the path. Another route could be easier.", "The ideal field comes from the path's steepest slope of the energy against the polarisation, with the whole crystal turning over at once. Real crystals switch at far lower fields, by moving the walls between domains, if they don't break down first.", "Of six far references that were found, DFT was given only the two that a learned potential, PET-OMat, chose after relaxing each itself. No value here is the potential's.", "The remaining notes are on the crystal's structure and ground state.", "In our tests on oxides of divalent Mn or Ni, the gap in r²SCAN with a U was mostly too narrow, by up to 1.8 eV.", "r²SCAN+U can choose the wrong magnetic order, or give one to a crystal that really has none."], "caution": "Some of these results are doubtful; see the notes after them.", "values": {"spontaneous_polarisation_μC_per_cm2": 103, "switching_barrier_upper_bound_meV_per_atom": 272, "polar_well_depth_upper_bound_meV_per_atom": null, "ideal_switching_field_upper_bound_MV_per_cm": 70.6, "its_components_along_the_axes_μC_per_cm2": {"c": -104}, "quanta_between_branches_μC_per_cm2": {"c": 219}, "shifts_along_the_polarisation_Å": {"Ni": 0.25, "Ti": 0.84, "O": 0.0}, "reference_band_gap_eV": 2.67, "reference_energy_above_the_crystal_meV_per_atom": 272, "reference_structure": {"space_group": "R-3c", "cell": {"a": 5.218, "c": 13.196}, "sites": [["Ni", "6b", 0, 0, 0], ["Ti", "6a", 0, 0, 0.25], ["O", "18e", 0.346, 0, 0.25]]}}, "structure": {"cell": {"a": 5.035, "c": 13.815}, "sites": [["Ni", "6a", 0, 0, 0], ["Ti", "6a", 0, 0, 0.2076], ["O", "18b", 0.0374, 0.3465, 0.2683]], "relaxed_in": "r²SCAN+U (U = 2.4 eV on Ni and 1.4 eV on Ti)", "starting_structure": "a calculated one from the Alexandria database"}, "ground_state": {"method": "r²SCAN+U", "program": "dft", "energy_above_hull_meV_per_atom": 10, "magnetic_order": "antiferromagnetic"}, "notes_on_the_results": {"notes": ["The path has a gap at every point that was calculated.", "Another reference, in space group R-3c, lies 245 meV per atom above the crystal. It gives no polarisation, since the electrons' state and its Berry phase couldn't be followed smoothly to it.", "The calculations for the lowest reference didn't settle, so no depth is given for the polar well.", "The search went on to far references, which take a large shear, or a shift of over 1.2 Å for some atom or 0.56 Å as a root mean square. Their paths' values are printed only for comparison, since a real crystal may well not switch by so long a route.", "A far one, in space group Imma, lies 350 meV per atom above the crystal. Its unrelaxed path's barrier is 405 meV per atom, and it carries 42.5 μC/cm².", "A far one, in space group Imma, lies 190 meV per atom above the crystal. Its unrelaxed path's barrier is 570 meV per atom, and it carries 115 μC/cm².", "The remaining notes are on the crystal's structure and ground state.", "The crystal lies 10 meV per atom above another structure of this formula, a measured one (COD 9007389) in space group R-3."]}, "run_times": {"this_property": ["r²SCAN+U relaxation, 6 runs (10 atoms, spin-polarised): from 9 s (108 k-points, 8 steps) to 35 s (96 k-points, 12 steps) on 16 vCPUs (AMD EPYC), summing to 2.2 min.", "r²SCAN+U relaxation (10 atoms, 108 k-points, spin-polarised, 6 steps): 22 s on 4 vCPUs (AMD EPYC).", "r²SCAN+U single point, 2 runs (10 atoms, 7×7×7 k-mesh, spin-polarised): 14 to 23 s each on 4 vCPUs (AMD EPYC).", "r²SCAN+U single point (10 atoms, 7×7×7 k-mesh, spin-polarised): 9 s on 16 vCPUs (AMD EPYC).", "r²SCAN+U single point with band energies, 9 runs (10 atoms, spin-polarised): from 6 s (7×7×7 k-mesh, bands at 41 k-points) to 30 s (432 k-points, bands at 314 k-points) on 16 vCPUs (AMD EPYC), summing to 2.2 min.", "r²SCAN+U single point with band energies, 2 runs (10 atoms, 7×7×7 k-mesh, spin-polarised): 23 s (bands at 7 k-points) and 26 s (bands at 19 k-points) on 4 vCPUs (AMD EPYC).", "r²SCAN+U single point with Berry-phase polarisation, 19 runs (10 atoms, spin-polarised): from 34 s (5×5×5 k-mesh) to 1.7 min (7×7×7 k-mesh) on 4 vCPUs (AMD EPYC), summing to 18 min.", "r²SCAN+U single point with Berry-phase polarisation, 27 runs (10 atoms, 7×7×7 k-mesh, spin-polarised): 40 s to 2.5 min each on 16 vCPUs (AMD EPYC), summing to 46 min.", "The learned potential PET-OMat, screening of polarisation-switching paths (10 atoms, 6 paths): 31 s on 4 vCPUs (AMD EPYC).", "r²SCAN+U single point with Berry-phase polarisation, with its SCF unconverged (10 atoms, 7×7×7 k-mesh, spin-polarised): 3.1 min on 16 vCPUs (AMD EPYC).", "Together these used 16 vCPU-hours."]}}